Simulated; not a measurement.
{"formula": "Zr4InGaC2", "space_group": "P-6m2", "property": "optical response and colour of a metal", "method": {"name": "r²SCAN", "program": "dft", "known_error": "In our tests on 21 metals, its reflectance near 633 nm missed the measured one by 4 percentage points in the median, but by 19 to 28 in copper, TiN and AuAl₂, and in an earlier test by 38 in VN."}, "notes": ["The spectrum is that of independent particles, without local fields or spin–orbit coupling. The free electrons' damping isn't calculated, but taken as 0.1 eV. The transitions between bands are smeared by 0.1 eV, and their lifetimes, which would smooth peaks and dips, are left out.", "A reflectance is a flat surface's at normal incidence, and the colour is that of its mirror reflection in daylight. They and ε are means over polarisations. The film is free-standing and has that mean ε, and the sunlight is AM1.5G. The sphere is far smaller than the wavelength, and a value for a range is a mean over photon energy.", "The lowest plasmon is taken as the first energy at which ε₁ rises through zero with an ε₂ under 2, or under 5 if that zero is sharp. The strongest peak of energy loss can lie far higher. Over 8 eV ε₁ often grazes zero, so the plasmon can be many eV wide, and another zero could have counted. Its energy hasn't been tested against measurement."], "values": {"unscreened_plasma_energy_of_free_electrons_eV": 3.83, "least_unscreened_plasma_energy_over_polarisations_eV": 1.54, "polarisation_of_plasmon_and_onset": "across c", "lowest_plasmon_eV": 14.72, "interband_onset_eV": null, "reflectance_percent": {"450 nm": 46, "550 nm": 49, "633 nm": 49, "650 nm": 49}, "permittivity_at_633_nm": {"ε1": 3.5, "ε2": 17}, "interband_ε2": {"0.5 eV": 23, "0.75 eV": 23, "1 eV": 23, "1.25 eV": 18, "1.5 eV": 19, "2 eV": 17, "3 eV": 12, "5 eV": 11}, "colour_CIELAB": {"L*": 75, "a*": -1, "b*": 2, "C*": 3}, "sunlight_absorbed_by_an_opaque_piece_percent": 49, "daylight_through_a_10_nm_film_percent": 26, "width_of_hyperbolic_range_eV": 0.0, "absorption_of_a_small_sphere_in_water_um2_per_um3": {"400 to 700 nm": 15, "700 to 1350 nm": 5.6}, "mean_interband_ε2_from_800_to_2500_nm": 21}, "structure": {"cell": {"a": 3.348, "c": 14.592}, "sites": [["Zr", "2g", 0, 0, 0.3442], ["Zr", "2h", "1/3", "2/3", 0.1726], ["In", "1a", 0, 0, 0], ["Ga", "1d", "1/3", "2/3", 0.5], ["C", "2i", "2/3", "1/3", 0.2576]], "relaxed_in": "r²SCAN", "starting_structure": "a calculated one from the Open Quantum Materials Database"}, "ground_state": {"method": "r²SCAN", "program": "dft", "energy_above_hull_meV_per_atom": 38, "magnetic_order": "none"}, "notes_on_the_results": {"notes": ["The free electrons' plasma energy is 3.83 eV (4.6 across c and 1.5 along c). The plasmon is given for light polarised across c, where the crystal conducts best. That polarisation's ε₁ first rises through zero at 1.32 eV, but with an ε₂ of 19 that is too damped to count as a plasmon. The lowest zero that is sharp, or has little loss, is the plasmon at 14.72 eV.", "Up to 8 eV, the mean ε₂ of the transitions between bands has a local peak of 11 at 5.2 eV. For light polarised across c, the ε₂ of the transitions between bands is already over 1 at 0.3 eV, the lowest energy that is looked at, so no onset is given. A clear window, in which it stays under 1 just above the plasmon, is looked for only where the plasmon lies under 5 eV.", "At 633 nm, depending on the polarisation, it reflects 49% across c and 47% along c, a contrast of 2 points.", "The absorption of a small sphere of it in water has no strong, clear peak between 0.5 and 5 eV, but rises to 41 μm² per μm³ by 5 eV. The sphere's plasmon needs ε₁ near −3.5 and a small ε₂.", "From 0.37 eV to 1.32 eV, ε₁ is negative for one polarisation and positive for another, and that is the widest of several such stretches. But to count as hyperbolic it has to be larger in size than ε₂ in both, and no such range is 0.05 eV wide. Within that stretch it comes nearest at 0.60 eV, where ε is −31 + 32i across c and 15 + 27i along c."]}, "run_times": {"this_property": ["r²SCAN single point with independent-particle optics (8 atoms, 507 k-points, 105 bands, k·p interpolation between the k-points): 70 s on 4 vCPUs (AMD EPYC)."]}}